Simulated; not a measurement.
{"formula": "SbSeF", "space_group": "P3m1", "property": "orbital make-up of the electronic states", "method": {"name": "r²SCAN+rVV10, with Löwdin's projections of the states", "program": "our DFT code", "known_error": "In our tests on 61 crystals, our DFT code and VASP agreed within 0.05 eV on a centre and 1 point on a share nine times in ten, but another choice of orbitals often changes a share by 10 to 60% of itself, and typically moves a centre by 0.1 eV, or by 0.3 for an early metal's d and 0.7 for a metal's p."}, "notes": ["Our DFT code projects the states on free atoms' orbitals, made orthogonal by Löwdin's method, and our own script averages over energy, so counts and shares are approximate.", "A shell's centre is the mean energy of the middle 80% of its filled states, over all its element's atoms, and its marks are the means around their 10% and 90% points. Its count includes its share of the bonds, so a formally empty shell has one too.", "What a shell has below the lowest energy that is counted, as in the 2s bands of N, O and F, is left out, so its count can be short.", "Energies are from the valence-band top, and states are counted down to −12 eV, or −17 for Sb 5s. A shell may have gaps between its marks, so its centre is a mean and needn't be a level. Weight in a distant band can pull a mark far out, and the centre too.", "The shares of the highest filled and the lowest empty state are means over any states that are degenerate with them. Those within 0.3 eV can differ, since a flatter band nearby can outweigh that state.", "The rest of the states lies in shells that aren't named, such as most elements' outer s, or in no orbital, as between the atoms.", "These states are calculated without spin–orbit coupling, which would split Sb 5p and Se 4p.", "The remaining notes are on the crystal's structure and ground state.", "With spin–orbit coupling a gap in r²SCAN+rVV10 is usually too narrow, so it needn't be nearer the real one than the gap without."], "caution": "The crystal's structure or ground state is in some doubt; see the notes after the results.", "structure": {"cell": {"a": 3.95, "c": 4.698}, "sites": [["Sb", "1a", 0, 0, 0], ["Se", "1b", "1/3", "2/3", 0.3323], ["F", "1c", "2/3", "1/3", 0.8361]], "relaxed_in": "r²SCAN+rVV10", "starting_structure": "a calculated one from the Alexandria database"}, "values": {"filled_shells": {"Sb 5s": {"electrons_per_atom": 1.9, "centre_eV": -7.67, "lower_mark_eV": -11.4, "upper_mark_eV": -1.1}, "Sb 5p": {"electrons_per_atom": 1.8, "centre_eV": -3.61, "lower_mark_eV": -5.9, "upper_mark_eV": -1.1}, "Se 4p": {"electrons_per_atom": 4.4, "centre_eV": -2.48, "lower_mark_eV": -6.0, "upper_mark_eV": -1.0}, "F 2p": {"electrons_per_atom": 5.6, "centre_eV": -4.78, "lower_mark_eV": -6.4, "upper_mark_eV": -2.2}}, "shares_within_0.3_eV_of_the_valence_band_top_percent": {"Se 4p": 67, "Sb 5s": 19, "Sb 5p": 10, "F 2p": 2, "the rest": 2}, "shares_within_0.3_eV_of_the_conduction_band_bottom_percent": {"Sb 5p": 68, "Se 4p": 9, "F 2p": 3, "Sb 5s": 2, "the rest": 19}, "shares_of_the_highest_filled_state_percent": {"Se 4p": 74, "Sb 5s": 22, "Sb 5p": 2, "F 2p": 1, "the rest": 1}, "shares_of_the_lowest_empty_state_percent": {"Sb 5p": 75, "F 2p": 4, "the rest": 21}}, "ground_state": {"method": "r²SCAN+rVV10", "program": "our DFT code", "energy_above_hull_meV_per_atom": 105, "magnetic_order": "none"}, "notes_on_the_results": {"notes": ["The remaining notes are on the crystal's structure and ground state.", "At its size, the gap in r²SCAN+rVV10 is typically 20 to 40% too narrow, by our tests, and can be under half the real one."]}, "run_times": {"this_property": ["Our DFT code, r²SCAN+rVV10 single point with density of states (3 atoms, 486 k-points, 3,072-point k-mesh for the density of states): 21 s on 4 vCPUs (AMD EPYC)."]}}